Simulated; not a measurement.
{"formula": "TaSe2", "space_group": "R-3m", "property": "magnetic ground state among collinear orders", "method": {"name": "r²SCAN+rVV10", "program": "dft", "known_error": "On metals with no moment on V to Ni or in an f shell in our tests, it told rightly whether a magnet has a net moment or is an antiferromagnet in 4 of 7, gave moments to 7 of 18 that have no magnetic order, and made weak magnets' moments several times too large. Its competing phases and elements may have used any of our builds. Put on one zero, their energies agreed within 0.13 meV per atom in nine of ten, but about one magnetic run in fifty ended in another state."}, "notes": ["The values leave out spin–orbit coupling."], "values": {"magnetic_order": "none", "kind_of_order_is_decided_in_this_method": true, "net_moment_μB_per_formula_unit": 0.0}, "structure": {"cell": {"a": 3.481, "c": 19.314}, "sites": [["Ta", "3a", 0, 0, 0], ["Se", "6c", 0, 0, 0.2486]], "relaxed_in": "r²SCAN+rVV10", "starting_structure": "a calculated one from the Materials Project"}, "ground_state": {"method": "r²SCAN+rVV10", "program": "dft", "energy_above_hull_meV_per_atom": 38}, "notes_on_the_results": {"notes": ["The crystal lies 38 meV per atom above another structure of this formula, a measured one (COD 2310532) in space group P6_3/mmc.", "No lower state came from starting with parallel or opposed spins. The relaxation ended with a net 0.06 μB in its cell of 3 atoms, which counts as only a trace, so the final run had no spin."]}}